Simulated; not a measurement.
{"formula": "C11H16N2O3", "space_group": "P-1", "property": "electric field gradients and quadrupole couplings", "method": {"name": "r²SCAN+rVV10", "program": "dft", "known_error": "In our tests on 74 crystals, 83 quadrupole couplings of various elements lay typically 10% from the measured ones, and within 25% four times in five, though small ones can be far off."}, "notes": ["The gradients are for atoms at rest. Vzz is the tensor's principal value of largest size. A coupling is the size of eQVzz/h, for the isotope's tabulated quadrupole moment Q (Stone, IAEA, INDC(NDS)-0833, 2021). A site's number counts its element's sites in the structure's order.", "Our tests had no ²H, and no ¹⁴N in a molecule. Where water or a CH₃, NH₃ or NH₄ group turns, a measured coupling is an average, and can be far smaller.", "The remaining notes are on the crystal's structure and ground state.", "In a crystal of molecules, the gap in r²SCAN+rVV10 was typically 35 to 45% narrower than by G₀W₀ in our tests."], "caution": "Some of these results are doubtful; see the notes after them.", "values": {"sites": {"C1": {"Vzz_1e21_V_per_m2": 3.57, "asymmetry": 0.81}, "C2": {"Vzz_1e21_V_per_m2": 0.67, "asymmetry": 0.46}, "C3": {"Vzz_1e21_V_per_m2": 1.78, "asymmetry": 0.51}, "C4": {"Vzz_1e21_V_per_m2": 3.92, "asymmetry": 0.11}, "C5": {"Vzz_1e21_V_per_m2": 0.71, "asymmetry": 0.2}, "C6": {"Vzz_1e21_V_per_m2": 2.53, "asymmetry": 0.53}, "C7": {"Vzz_1e21_V_per_m2": 2.89, "asymmetry": 0.41}, "C8": {"Vzz_1e21_V_per_m2": 1.51, "asymmetry": 0.71}, "C9": {"Vzz_1e21_V_per_m2": 0.72, "asymmetry": 0.44}, "C10": {"Vzz_1e21_V_per_m2": 2.98, "asymmetry": 0.57}, "C11": {"Vzz_1e21_V_per_m2": 3.7, "asymmetry": 0.77}, "H1": {"Vzz_1e21_V_per_m2": 2.62, "asymmetry": 0.03, "isotope": "2H", "quadrupole_coupling_size_MHz": 0.181, "highest_NQR_line_MHz": 0.137}, "H2": {"Vzz_1e21_V_per_m2": 2.75, "asymmetry": 0.04, "isotope": "2H", "quadrupole_coupling_size_MHz": 0.19, "highest_NQR_line_MHz": 0.145}, "H3": {"Vzz_1e21_V_per_m2": 2.87, "asymmetry": 0.04, "isotope": "2H", "quadrupole_coupling_size_MHz": 0.198, "highest_NQR_line_MHz": 0.151}, "H4": {"Vzz_1e21_V_per_m2": 2.9, "asymmetry": 0.05, "isotope": "2H", "quadrupole_coupling_size_MHz": 0.201, "highest_NQR_line_MHz": 0.153}, "H5": {"Vzz_1e21_V_per_m2": 2.81, "asymmetry": 0.06, "isotope": "2H", "quadrupole_coupling_size_MHz": 0.194, "highest_NQR_line_MHz": 0.149}, "H6": {"Vzz_1e21_V_per_m2": 2.76, "asymmetry": 0.05, "isotope": "2H", "quadrupole_coupling_size_MHz": 0.191, "highest_NQR_line_MHz": 0.145}, "H7": {"Vzz_1e21_V_per_m2": 2.73, "asymmetry": 0.08, "isotope": "2H", "quadrupole_coupling_size_MHz": 0.189, "highest_NQR_line_MHz": 0.145}, "H8": {"Vzz_1e21_V_per_m2": 2.83, "asymmetry": 0.02, "isotope": "2H", "quadrupole_coupling_size_MHz": 0.196, "highest_NQR_line_MHz": 0.148}, "H9": {"Vzz_1e21_V_per_m2": 2.76, "asymmetry": 0.02, "isotope": "2H", "quadrupole_coupling_size_MHz": 0.19, "highest_NQR_line_MHz": 0.144}, "H10": {"Vzz_1e21_V_per_m2": 2.81, "asymmetry": 0.09, "isotope": "2H", "quadrupole_coupling_size_MHz": 0.194, "highest_NQR_line_MHz": 0.15}, "H11": {"Vzz_1e21_V_per_m2": 2.89, "asymmetry": 0.04, "isotope": "2H", "quadrupole_coupling_size_MHz": 0.2, "highest_NQR_line_MHz": 0.152}, "H12": {"Vzz_1e21_V_per_m2": 2.79, "asymmetry": 0.03, "isotope": "2H", "quadrupole_coupling_size_MHz": 0.193, "highest_NQR_line_MHz": 0.146}, "H13": {"Vzz_1e21_V_per_m2": 2.68, "asymmetry": 0.03, "isotope": "2H", "quadrupole_coupling_size_MHz": 0.185, "highest_NQR_line_MHz": 0.14}, "H14": {"Vzz_1e21_V_per_m2": 2.83, "asymmetry": 0.02, "isotope": "2H", "quadrupole_coupling_size_MHz": 0.195, "highest_NQR_line_MHz": 0.148}, "H15": {"Vzz_1e21_V_per_m2": 2.72, "asymmetry": 0.06, "isotope": "2H", "quadrupole_coupling_size_MHz": 0.188, "highest_NQR_line_MHz": 0.144}, "H16": {"Vzz_1e21_V_per_m2": 2.77, "asymmetry": 0.19, "isotope": "2H", "quadrupole_coupling_size_MHz": 0.191, "highest_NQR_line_MHz": 0.152}, "O1": {"Vzz_1e21_V_per_m2": -15.9, "asymmetry": 0.04, "isotope": "17O", "quadrupole_coupling_size_MHz": 9.82, "highest_NQR_line_MHz": 2.94}, "O2": {"Vzz_1e21_V_per_m2": -13.9, "asymmetry": 0.45, "isotope": "17O", "quadrupole_coupling_size_MHz": 8.59, "highest_NQR_line_MHz": 2.48}, "O3": {"Vzz_1e21_V_per_m2": -16.1, "asymmetry": 0.04, "isotope": "17O", "quadrupole_coupling_size_MHz": 9.98, "highest_NQR_line_MHz": 2.99}, "N1": {"Vzz_1e21_V_per_m2": -7.33, "asymmetry": 0.13, "Vzz_axis": "at 89° to its shortest bond (to C)", "isotope": "14N", "quadrupole_coupling_size_MHz": 3.62, "highest_NQR_line_MHz": 2.84}, "N2": {"Vzz_1e21_V_per_m2": -6.26, "asymmetry": 0.45, "Vzz_axis": "at 88° to the line to its nearest atom, an H", "isotope": "14N", "quadrupole_coupling_size_MHz": 3.1, "highest_NQR_line_MHz": 2.67}}}, "structure": {"cell": {"a": 6.282, "b": 7.769, "c": 11.756, "alpha": 77.42, "beta": 82.14, "gamma": 75.8}, "sites": [["C", "2i", 0.0228, 0.2984, 0.2707], ["C", "2i", 0.1141, 0.0025, 0.1254], ["C", "2i", 0.1355, 0.9759, 0.2561], ["C", "2i", 0.1595, 0.4035, 0.8294], ["C", "2i", 0.2176, 0.1369, 0.2836], ["C", "2i", 0.2211, 0.4626, 0.1064], ["C", "2i", 0.2336, 0.3523, 0.5186], ["C", "2i", 0.2793, 0.0998, 0.4111], ["C", "2i", 0.2782, 0.7909, 0.3016], ["C", "2i", 0.3443, 0.2574, 0.4393], ["C", "2i", 0.421, 0.1635, 0.203], ["H", "2i", 0.0297, 0.0143, 0.6981], ["H", "2i", 0.0116, 0.1345, 0.0914], ["H", "2i", 0.0361, 0.9012, 0.1086], ["H", "2i", 0.0845, 0.3196, 0.5676], ["H", "2i", 0.1432, 0.3169, 0.9145], ["H", "2i", 0.1393, 0.0654, 0.47], ["H", "2i", 0.1741, 0.3252, 0.7611], ["H", "2i", 0.215, 0.6868, 0.2762], ["H", "2i", 0.2758, -0.0129, 0.0752], ["H", "2i", 0.3045, 0.4598, 0.8202], ["H", "2i", 0.286, 0.4652, 0.5375], ["H", "2i", 0.2768, 0.7606, 0.3967], ["H", "2i", 0.417, 0.982, 0.4197], ["H", "2i", 0.4486, 0.7806, 0.2646], ["H", "2i", 0.4936, 0.2927, 0.3915], ["H", "2i", 0.4609, 0.6593, 0.935], ["O", "2i", 0.1444, 0.7015, 0.6639], ["O", "2i", 0.2266, 0.5976, 0.0301], ["O", "2i", 0.4044, 0.9468, 0.7921], ["N", "2i", 0.0352, 0.447, 0.1817], ["N", "2i", 0.4013, 0.3211, 0.1201]], "relaxed_in": "r²SCAN+rVV10", "starting_structure": "a measured one from the Crystallography Open Database"}, "ground_state": {"method": "r²SCAN+rVV10", "program": "dft", "energy_above_hull_meV_per_atom": 146, "magnetic_order": "none"}, "notes_on_the_results": {"notes": ["By Löwdin's projections, N1's p orbital along the axis of Vzz holds 1.54 electrons, and the two across it 1.19 each on average; N2's p orbital along the axis of Vzz holds 1.57 electrons, and the two across it 1.25 each on average. These counts move charge from anions to cations, so they compare only between sites with like neighbours, and to about 0.03 electron. In our tests such counts followed large changes of a gradient, but not always those of about 10%.", "Where the asymmetry is near 1, Vzz's sign and axis say little.", "The remaining notes are on the crystal's structure and ground state.", "Its volume ends 6% smaller than in the measured structure from which it began. The calculation leaves out thermal and zero-point expansion."]}, "run_times": {"this_property": ["r²SCAN+rVV10 single point with electric field gradients (64 atoms, 90 k-points): 28 s on 16 vCPUs (AMD EPYC).", "r²SCAN+rVV10 single point (64 atoms, 90 k-points): 37 s on 16 vCPUs (AMD EPYC).", "Together these used 17 vCPU-minutes."]}}